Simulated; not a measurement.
{"reaction": "Hf(NEt2)4 + H2O → Hf(NEt2)3(OH) + HNEt2", "what": "Exchange of NEt2 in tetrakis(diethylamido)hafnium with H2O, in the gas", "ligands": {"NEt2": "diethylamido", "OH": "hydroxo"}, "about": "Each species is calculated as one uncharged molecule in vacuum, in its lowest form found, whatever its form in a real solid, liquid or vapour. Molecules are chosen to fill series, and some have never been made.", "series": ["Exchange of NEt2 in M(NEt2)4 with H2O, in the gas", "Exchange of X in HfX4 with H2O, in the gas", "Exchange of NEt2 in Hf(NEt2)4 with a co-reactant, in the gas"], "method": {"program": "The DFT code, in Gaussian basis sets, with all electrons and scalar relativity (X2C).", "structures": "Shapes, conformers and spins were searched with the learned potential OrbMol-v2. The lowest few of each spin were then relaxed in PBE0-D3(BJ), which also gave the harmonic vibrations. That used x2c-TZVPPall on C and H, and the energies' basis on other atoms.", "energies": "Single points on those structures, each with a search for lower electronic states, in x2c-TZVPPall (quadruple zeta from K on) with added diffuse functions, and with no counterpoise correction. Open shells are unrestricted, and so is a singlet where that lowers it. Each species has the spin that is lowest in ωB97M-V, which is the main method. ωB97M(2) is a double hybrid.", "thermal_terms": "An ideal gas at 1 bar, of rigid rotors with PBE0-D3(BJ)'s unscaled harmonic vibrations. The entropy of modes under about 100 cm⁻¹ is damped by Grimme's formula. Only one conformer counts, so entropies and free energies of floppy molecules are rough. All the methods share these terms, and the spin–orbit shift.", "charges_and_bond_orders": "Intrinsic charges and spin populations come from the DFT code's own form of intrinsic atomic orbitals, and bond orders are Wiberg–Mayer indices in similar orbitals.", "spin_orbit_coupling": "Its shift is that of self-consistent two-component PBE0, in a triple-zeta basis with spin–orbit core potentials on heavy atoms. A light degenerate radical has its first-order lowering instead, and a free F, Cl or Br atom has its hydride's shift plus that lowering (an atom's from the DFT code's built-in PBE atom)."}, "check_against_measurements": "This reaction counts as unchecked, as the check had too few cases like it. On 30 measured exchange enthalpies (nearly all the mean, per ligand, of replacing all of a centre's halides, methyls or hydrides with HF or water), ωB97M-V is off by a mean of 5 kJ/mol (11%), and passes the marks that were set beforehand.", "check_of_the_search": "Of 139 random reactions that were searched again, with 2.5 times the effort and other random starts, 0 of 263 species and 2 of 32 saddles came out over 4 kJ/mol lower. The largest fall in a barrier was 41 kJ/mol (13%). The reaction enthalpies moved by a mean of 0.1 kJ/mol (0.04%). That leaves out 1 whose repeat hadn't ended.", "products_less_reactants": {"enthalpy_at_298_K_kJ_per_mol": {"ωB97M-V": -66.9, "PBE0-D3(BJ)": -61.4, "r²SCAN-D4": -70.8, "ωB97M(2)": -62.5}, "agreement": "The 4 values agree on its sign. They span 9 kJ/mol, or 14% of ωB97M-V's.", "its_parts_kJ_per_mol": {"ωB97M-V electronic energy": -69.4, "spin–orbit shift": 0.3, "PBE0-D3(BJ) zero-point energy": 6.0, "heating to 298 K": -3.7}, "PBE0-D3(BJ)_entropy_at_298_K_J_per_mol_K": 44, "ωB97M-V_Gibbs_energy_at_1_bar_kJ_per_mol": {"298 K": -80, "500 K": -91, "700 K": -103}, "D3(BJ)_dispersion's_part_of_PBE0's_value_kJ_per_mol": 24.0}, "barrier": {"path": "One step, in the reactant's spin, in which one molecule of the co-reactant binds to the centre, and passes a hydrogen to the leaving ligand's donor atom. No other mechanism was searched, and one may be faster. Any complex of the two reactants isn't calculated here. Where a Lewis acid meets a base such as NH3 or H2O, the barrier from their complex can be higher by 100 kJ/mol or more.", "search": "It's the lowest found in 48 tries with the learned potential OrbMol-v2, refined in PBE0-D3(BJ). Only the potential's own saddle, which lies close by, was followed downhill to both sides.", "check_against_measurements": "This kind of step is unchecked, as the check had no such case. A check on 9 measured activation energies (of β-hydride elimination from alkyls of B, Al and Ga, and of the decay of SiH4, Si2H6 and GeH4) missed its marks, as only 5 gave a saddle in PBE0. With ωB97M-V added for such saddles, 9 of the same cases give one, and ωB97M-V is off by a mean of 10 kJ/mol (6.3%), and most on Si2H6, whose saddle lies under its products. Its changes between like molecules are 83% off, and too few are clear for a verdict.", "notes": ["The saddle lies below the separate reactants, which first bind to each other."], "from_the_separate_reactants_to_the_saddle_without_tunnelling": {"enthalpy_at_298_K_kJ_per_mol": {"ωB97M-V": -26.1, "PBE0-D3(BJ)": -26.5, "r²SCAN-D4": -32.3, "ωB97M(2)": -23.8}, "agreement": "The 4 values agree on its sign. They span 9 kJ/mol, or 33% of ωB97M-V's.", "its_parts_kJ_per_mol": {"ωB97M-V electronic energy": -23.7, "spin–orbit shift": 0.4, "PBE0-D3(BJ) zero-point energy": 3.2, "heating to 298 K": -6.0}, "PBE0-D3(BJ)_entropy_at_298_K_J_per_mol_K": -165, "ωB97M-V_Gibbs_energy_at_1_bar_kJ_per_mol": {"298 K": 23, "500 K": 57, "700 K": 90}, "D3(BJ)_dispersion's_part_of_PBE0's_value_kJ_per_mol": -12.5}, "saddle_in_PBE0-D3(BJ)": {"imaginary_wavenumber_cm⁻¹": 531, "breaking": [{"bond": "O–H", "length_Å": 1.11, "order": 0.5}, {"bond": "Hf–N", "length_Å": 2.219, "order": 0.54}], "forming": [{"bond": "N–H", "length_Å": 1.436, "order": 0.32}, {"bond": "Hf–O", "length_Å": 2.335, "order": 0.31}], "moving_hydrogen's_intrinsic_charge_e": 0.34, "centre's_intrinsic_charge_e": 1.41, "atoms_Å": "Hf 0.000 0.000 0.000; C 3.518 1.105 2.016; C 2.509 1.706 1.047; N 1.898 0.754 0.150; C 2.819 0.122 -0.781; C 3.540 1.072 -1.728; H 3.055 0.320 2.619; H 4.374 0.668 1.497; H 3.902 1.872 2.693; H 1.714 2.180 1.623; H 2.997 2.517 0.488; H 3.567 -0.483 -0.248; H 2.252 -0.597 -1.386; H 2.827 1.677 -2.289; H 4.210 1.746 -1.192; H 4.145 0.506 -2.440; C 2.243 -3.520 0.151; C 1.512 -2.512 1.026; N 0.301 -1.968 0.439; C -0.735 -2.956 0.187; C -1.288 -3.624 1.437; H 3.182 -3.818 0.622; H 2.472 -3.087 -0.825; H 1.656 -4.425 -0.011; H 1.297 -2.976 1.999; H 2.184 -1.678 1.239; H -0.376 -3.726 -0.509; H -1.568 -2.462 -0.319; H -1.694 -2.874 2.118; H -0.525 -4.194 1.970; H -2.090 -4.316 1.174; C -0.295 0.030 3.436; C -0.584 1.426 2.925; N -0.785 1.447 1.489; C -0.917 2.791 0.950; C -2.223 3.492 1.300; H -1.112 -0.654 3.195; H 0.619 -0.374 2.993; H -0.167 0.035 4.520; H 0.251 2.092 3.197; H -1.463 1.821 3.451; H -0.837 2.743 -0.144; H -0.073 3.416 1.278; H -2.329 3.627 2.377; H -2.266 4.480 0.836; H -3.081 2.915 0.948; C -1.309 2.355 -3.095; C -0.099 1.523 -2.690; N -0.430 0.304 -1.981; C -0.969 -0.743 -2.827; C 0.094 -1.535 -3.576; H -1.974 1.804 -3.762; H -0.998 3.263 -3.618; H -1.887 2.649 -2.216; H 0.500 1.304 -3.587; H 0.548 2.130 -2.049; H -1.687 -0.327 -3.547; H -1.551 -1.440 -2.213; H -0.359 -2.279 -4.236; H 0.742 -2.056 -2.867; H 0.719 -0.881 -4.188; O -2.279 -0.205 0.463; H -1.899 0.651 1.057; H -2.870 0.097 -0.229"}}, "rates": {"method": "Transition-state theory for this one path, with no tunnelling or recrossing, for a free precursor molecule in 100 Pa of the co-reactant. It's capped where the step or its reverse would outrun the collisions of hard spheres 5 Å across. Where the two bind by over about 90 kJ/mol, most of the precursor can be held as their complex, and reacts more slowly than this. It's the forward rate alone, in the high-pressure limit, so a small molecule at a reactor's pressure can be far slower, and a surface far faster. The rates aren't checked against measurements, and an error of 10 kJ/mol changes one 8-fold at 300 °C. The methods share their entropies, whose error can be tenfold too, and isn't in the spread.", "200 °C": {"log10_of_the_rate_per_s": {"ωB97M-V": 4.2, "PBE0-D3(BJ)": 4.3, "r²SCAN-D4": 4.9, "ωB97M(2)": 4.0}, "spread_across_methods_in_powers_of_ten": 0.9, "in_ωB97M-V": {"set_by": "the saddle", "ΔH_kJ_per_mol": -26, "log10_of_the_prefactor_of_exp(−ΔH/RT)_per_s": 1.3}}, "300 °C": {"log10_of_the_rate_per_s": {"ωB97M-V": 3.8, "PBE0-D3(BJ)": 3.8, "r²SCAN-D4": 4.4, "ωB97M(2)": 3.6}, "spread_across_methods_in_powers_of_ten": 0.8, "in_ωB97M-V": {"set_by": "the saddle", "ΔH_kJ_per_mol": -26, "log10_of_the_prefactor_of_exp(−ΔH/RT)_per_s": 1.4}}, "400 °C": {"log10_of_the_rate_per_s": {"ωB97M-V": 3.5, "PBE0-D3(BJ)": 3.5, "r²SCAN-D4": 4.0, "ωB97M(2)": 3.3}, "spread_across_methods_in_powers_of_ten": 0.7, "in_ωB97M-V": {"set_by": "the saddle", "ΔH_kJ_per_mol": -25, "log10_of_the_prefactor_of_exp(−ΔH/RT)_per_s": 1.5}}}, "species": [{"species": "Hf(NEt2)4", "name": "tetrakis(diethylamido)hafnium", "formula": "C16H40HfN4", "spin": "singlet", "starts_relaxed": {"by the learned potential": 60, "by DFT, until clearly higher": 2}, "in_PBE0-D3(BJ)": {"bonds_to_the_centre": [{"ligand": "NEt2", "count": 4, "distances_Å": {"Hf–N": 2.042}, "bond_order": 0.94, "relaxed_force_constant_N_per_m": 287, "ligand's_intrinsic_charge_e": -0.33}], "angles_degrees": {"N–Hf–N": [106, 107, 108, 110, 115]}, "centre's_charge_e": {"intrinsic": 1.33, "Bader": 2.45}, "dipole_moment_D": 0.55, "highest_filled_level_eV": -5.54, "orbital_gap_eV": 5.31, "zero_point_energy_kJ_per_mol": 1451.7, "entropy_at_298_K_J_per_mol_K": 817, "strongest_harmonic_infrared_bands_[cm⁻¹,km/mol]": [[2950, 187], [2961, 187], [2993, 146], [3046, 198], [3123, 249]], "atoms_Å": "Hf 0.000 0.000 0.000; C 3.513 0.385 2.147; C 2.782 1.183 1.076; N 2.000 0.373 0.172; C 2.771 -0.381 -0.803; C 3.422 0.459 -1.893; H 2.803 -0.186 2.750; H 4.221 -0.321 1.710; H 4.074 1.047 2.810; H 2.114 1.898 1.565; H 3.509 1.796 0.525; H 3.535 -0.997 -0.307; H 2.104 -1.105 -1.292; H 2.663 0.994 -2.465; H 4.117 1.191 -1.479; H 3.985 -0.176 -2.581; C 0.798 -3.963 -0.553; C 0.713 -2.988 0.613; N -0.299 -1.964 0.449; C -1.655 -2.421 0.690; C -2.008 -2.575 2.162; H 1.569 -4.717 -0.374; H 1.043 -3.435 -1.477; H -0.146 -4.486 -0.711; H 0.545 -3.551 1.542; H 1.684 -2.500 0.740; H -1.841 -3.369 0.165; H -2.356 -1.706 0.242; H -1.924 -1.612 2.669; H -1.341 -3.280 2.662; H -3.030 -2.941 2.283; C -0.224 2.503 3.070; C -0.582 1.115 2.555; N -1.198 1.088 1.244; C -2.491 1.722 1.206; C -3.279 1.390 -0.045; H 0.394 3.038 2.345; H -1.121 3.098 3.246; H 0.324 2.438 4.012; H -1.231 0.618 3.295; H 0.339 0.505 2.531; H -2.401 2.816 1.285; H -3.074 1.409 2.088; H -3.464 0.316 -0.117; H -4.245 1.898 -0.032; H -2.744 1.692 -0.946; C 0.056 2.623 -1.863; C -0.402 1.452 -2.712; N -0.593 0.239 -1.948; C -1.230 -0.810 -2.718; C -0.353 -1.416 -3.806; H -0.669 2.854 -1.078; H 0.181 3.517 -2.477; H 1.017 2.416 -1.385; H -1.352 1.721 -3.205; H 0.322 1.307 -3.527; H -2.153 -0.421 -3.177; H -1.537 -1.609 -2.039; H -0.882 -2.218 -4.326; H 0.558 -1.834 -3.373; H -0.061 -0.675 -4.552"}}, {"species": "H2O", "name": "water", "formula": "H2O", "smiles": "O", "spin": "singlet"}, {"species": "Hf(NEt2)3(OH)", "name": "tris(diethylamido)(hydroxo)hafnium", "formula": "C12H31HfN3O", "spin": "singlet", "starts_relaxed": {"by the learned potential": 80, "by DFT, until clearly higher": 2}, "in_PBE0-D3(BJ)": {"bonds_to_the_centre": [{"ligand": "NEt2", "count": 3, "distances_Å": {"Hf–N": 2.044}, "bond_order": 0.97, "relaxed_force_constant_N_per_m": 296, "ligand's_intrinsic_charge_e": -0.33}, {"ligand": "OH", "count": 1, "distances_Å": {"Hf–O": 1.952}, "bond_order": 0.92, "relaxed_force_constant_N_per_m": 237, "ligand's_intrinsic_charge_e": -0.43}], "angles_degrees": {"N–Hf–N": [105, 106], "N–Hf–O": [113, 114]}, "centre's_charge_e": {"intrinsic": 1.41, "Bader": 2.52}, "dipole_moment_D": 0.78, "highest_filled_level_eV": -5.88, "orbital_gap_eV": 5.67, "zero_point_energy_kJ_per_mol": 1121.8, "entropy_at_298_K_J_per_mol_K": 717, "strongest_harmonic_infrared_bands_[cm⁻¹,km/mol]": [[1180, 221], [1228, 179], [2962, 595], [3129, 156], [4024, 145]], "atoms_Å": "Hf 0.000 0.000 0.000; C 0.701 3.110 -2.526; C 0.511 1.600 -2.592; N -0.479 1.078 -1.668; C -1.830 1.413 -2.064; C -2.880 0.773 -1.177; H 1.476 3.430 -3.226; H 1.002 3.413 -1.521; H -0.214 3.648 -2.779; H 0.241 1.317 -3.622; H 1.472 1.123 -2.382; H -2.002 1.100 -3.106; H -1.979 2.502 -2.050; H -2.830 -0.316 -1.229; H -3.880 1.082 -1.484; H -2.757 1.073 -0.130; C 1.700 -2.016 -1.809; C 2.680 -1.220 -0.968; N 2.024 -0.277 -0.088; C 2.964 0.464 0.733; C 3.742 1.538 -0.016; H 2.232 -2.698 -2.474; H 1.027 -2.609 -1.185; H 1.090 -1.360 -2.438; H 3.374 -0.698 -1.643; H 3.299 -1.914 -0.379; H 2.418 0.943 1.550; H 3.675 -0.235 1.202; H 4.340 1.118 -0.827; H 4.424 2.060 0.660; H 3.059 2.273 -0.447; C 0.180 -0.542 3.138; C -0.110 0.934 2.942; N -0.314 1.289 1.554; C -0.712 2.675 1.389; C 0.399 3.683 1.651; H 0.361 -0.759 4.192; H 1.074 -0.853 2.586; H -0.656 -1.159 2.805; H -1.001 1.206 3.530; H 0.721 1.511 3.374; H -1.072 2.816 0.368; H -1.562 2.896 2.055; H 0.765 3.631 2.678; H 1.244 3.500 0.984; H 0.041 4.700 1.479; O -0.982 -1.681 0.137; H -1.698 -2.206 0.478"}}, {"species": "HNEt2", "name": "diethylamine", "formula": "C4H11N", "smiles": "CCNCC", "spin": "singlet"}], "run_times": ["search over shapes, conformers and spins, with the learned potential OrbMol-v2, 4 runs (3 to 61 atoms): 13 to 1,274 s each on 4 vCPUs (AMD EPYC).", "PBE0-D3(BJ) relaxations and vibrations, in the DFT code, 2 runs (48 to 61 atoms): 533 to 899 s each on 32 vCPUs (AMD EPYC).", "single points in four functionals, with PBE0's charges and bond orders, in the DFT code, 3 runs (48 to 64 atoms): 231 to 395 s each on 32 vCPUs (AMD EPYC).", "PBE0-D3(BJ) relaxations and vibrations, in the DFT code, 2 runs (3 to 16 atoms): 7 to 40 s each on 4 vCPUs (AMD EPYC).", "single points in four functionals, with PBE0's charges and bond orders, in the DFT code, 2 runs (3 to 16 atoms): 13 to 66 s each on 4 vCPUs (AMD EPYC).", "PBE0 single points without and with spin–orbit coupling, in the DFT code, 2 runs (61 to 64 atoms): 22 to 25 s each on 32 vCPUs (AMD EPYC).", "PBE0 single points without and with spin–orbit coupling, in the DFT code, 2 runs (3 to 16 atoms): 3 to 6 s each on 4 vCPUs (AMD EPYC).", "PBE0 single points without and with spin–orbit coupling, in the DFT code (48 atoms): 23 s on 16 vCPUs (AMD EPYC).", "search for the saddle point, with the learned potential OrbMol-v2 (64 atoms): 4,683 s on 4 vCPUs (AMD EPYC).", "PBE0-D3(BJ) saddle search and vibrations, in the DFT code (64 atoms): 704 s on 32 vCPUs (AMD EPYC)."]}